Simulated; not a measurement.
{"formula": "Ca3SnCl8", "space_group": "R-3m", "property": "orbital make-up of the electronic states", "method": {"name": "r²SCAN+rVV10, with Löwdin's projections of the states", "program": "our DFT code", "known_error": "In our tests on 61 crystals, our DFT code and VASP agreed within 0.05 eV on a centre and 1 point on a share nine times in ten, but another choice of orbitals often changes a share by 10 to 60% of itself, and typically moves a centre by 0.1 eV, or by 0.3 for an early metal's d and 0.7 for a metal's p."}, "notes": ["Our DFT code projects the states on free atoms' orbitals, made orthogonal by Löwdin's method, and our own script averages over energy, so counts and shares are approximate.", "A shell's centre is the mean energy of the middle 80% of its filled states, over all its element's atoms, and its marks are the means around their 10% and 90% points. Its count includes its share of the bonds, so a formally empty shell has one too.", "Energies are from the valence-band top, and states are counted down to −17 eV. A shell may have gaps between its marks, so its centre is a mean and needn't be a level. Weight in a distant band can pull a mark far out, and the centre too.", "The shares of the highest filled and the lowest empty state are means over any states that are degenerate with them. Those within 0.3 eV can differ, since a flatter band nearby can outweigh that state.", "The rest of the states lies in shells that aren't named, such as most elements' outer s, or in no orbital, as between the atoms. Most metals' empty p shells aren't projected on, so their neighbours' counts and shares take in part of that weight.", "The empty d shell of Ca is projected on for the shares, and not for the counts.", "The d shell of Ca is wide enough to take in part of the neighbours' states, so its weight in the filled states can be too high.", "These states are calculated without spin–orbit coupling, which would split Sn 5p.", "The remaining notes are on the crystal's structure and ground state.", "The gap of a halide in r²SCAN+rVV10 is typically 25 to 35% too narrow, by our tests."], "structure": {"cell": {"a": 8.319, "c": 16.659}, "sites": [["Ca", "9d", 0.5, 0, 0.5], ["Sn", "3b", 0, 0, 0.5], ["Cl", "6c", 0, 0, 0.2492], ["Cl", "18h", 0.1615, 0.8385, 0.0835]], "relaxed_in": "r²SCAN+rVV10", "starting_structure": "a calculated one from the Alexandria database"}, "values": {"filled_shells": {"Sn 5s": {"electrons_per_atom": 2.0, "centre_eV": -4.4, "lower_mark_eV": -7.0, "upper_mark_eV": -0.1}, "Sn 5p": {"electrons_per_atom": 1.3, "centre_eV": null, "lower_mark_eV": null, "upper_mark_eV": -2.7}, "Cl 3p": {"electrons_per_atom": 5.7, "centre_eV": -2.56, "lower_mark_eV": -3.5, "upper_mark_eV": -1.7}}, "shares_within_0.3_eV_of_the_valence_band_top_percent": {"Cl 3p": 61, "Sn 5s": 34, "Ca 3d": 3, "the rest": 2}, "shares_within_0.3_eV_of_the_conduction_band_bottom_percent": {"Sn 5p": 73, "Cl 3p": 13, "Ca 3d": 3, "the rest": 11}, "shares_of_the_highest_filled_state_percent": {"Cl 3p": 63, "Sn 5s": 33, "Ca 3d": 2, "the rest": 1}, "shares_of_the_lowest_empty_state_percent": {"Sn 5p": 75, "Cl 3p": 13, "Ca 3d": 1, "the rest": 11}}, "ground_state": {"method": "r²SCAN+rVV10", "program": "our DFT code", "energy_above_hull_meV_per_atom": 41, "magnetic_order": "none"}, "notes_on_the_results": {"notes": ["Part of Sn 5p lies far down, among the s bands, which pull its lower mark down to −14.7 eV, and can pull its centre too, which comes out at −5.03 eV, so neither is given as a value."]}, "run_times": {"this_property": ["Our DFT code, r²SCAN+rVV10 single point with density of states, 2 runs (12 atoms, 4×4×4 k-mesh, 9×9×9 k-mesh for the density of states): 19 to 27 s each on 16 vCPUs (Intel Xeon).", "Of these, the runs added for the analysis of the shells (methods run: r²SCAN+rVV10) used 7.2 vCPU-minutes.", "Of these, the runs added for the analysis of the band edges (methods run: r²SCAN+rVV10) used 5.1 vCPU-minutes.", "A calculation may also rest on runs that weren't added for it."]}}